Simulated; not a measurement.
{"material": "amorphous SiO₂/largely crystalline HfO₂ with an oxide layer of 75% Pm and 25% Ce", "family": "dipole layers between amorphous silica and largely crystalline hafnia", "design": {"dopant": "Ce", "codopant": "Pm", "share": 75}, "added_cations_1e14_per_cm2": {"Ce": 1.81, "Pm": 5.44}, "method": "Learned potentials made this structure. NEP89 quenched the two films, and PET-MAD relaxed them, and then, with every mass set to 25 u, melted the middle of the stack at 5000 K, held it at 3200 K for 4.5 ps, cooled it to 1400 K in 9 ps and then to 100 K, and relaxed it. r²SCAN in our DFT code at 500 eV (PAW, Γ point, dipole correction) then relaxed it for up to 12 steps, towards 0.12 eV/Å. Atoms tagged 0 stayed where the potentials put them, and those tagged 2 moved as one body. The undoped stacks' and crystalline oxides' values were calculated beforehand in our DFT code, with the same PAW files. A threshold shift is the vacuum step of a blank, which is the same stack with a layer of HfO₂, less this stack's. The learned potential is poor for open 4f shells, so it melted La in place of Pm, and only the DFT relaxation tells the two apart. There Pm is trivalent, with its 4f electrons held in the core, so their levels are left out of the gap.", "check_against_measurements": "This method missed its check: for six elements, differences between mean shifts were 0.32 V off, where 0.25 was allowed and predicting no change gives 0.44. That supports a large change's direction, and not its size. The other quantities are unchecked. No measured shift was compared for Ce. No measured shift was compared for Pm.", "limits": "There is no silicon channel, gate metal or fixed charge, and the layer was put at the interface by hand. The potentials have no explicit long-range electrostatics. PET-MAD's energies favour large dipoles more than r²SCAN's do, so it probably exaggerates differences between layers. The slab's free faces can set its gap. The melt's height is fixed by an assumed volume for each oxide, which the added thickness mostly repeats.", "note": "This is one small glass. Its step scatters from glass to glass by 0.6 to 1.2 V, depending on the layer, so only the mean of many is a prediction. A state's shares are as our DFT code divides it among the atoms, and another division would give other shares.", "caution": "Some of these results are doubtful; see the notes after them.", "zero_of_the_shifts": "The blank only adds HfO₂ to HfO₂, which should shift nothing, yet its vacuum step lies 0.26 ± 0.05 V from that of the stack with no layer, for an unknown cause. So the zero of these shifts is unsure by about that much, and those from the blank were mostly more negative than the measured ones.", "threshold_shift_of_all_cells_V": {"mean": -0.546, "standard_error": 0.064, "cells": 127, "mean_from_the_stack_with_no_layer": -0.279}, "r2SCAN": {"vacuum_step_hafnia_less_silica_eV": 0.472, "slab_gap_eV": 0.887, "highest_filled_state_shares": {"Si": 0.0, "O": 0.96, "Hf": 0.04, "Pm": 0.0, "Ce": 0.0}, "lowest_empty_state_shares": {"Si": 0.0, "O": 0.04, "Hf": 0.0, "Pm": 0.0, "Ce": 0.96}, "threshold_shift_V": -0.868, "largest_force_left_eV_per_angstrom": 0.391, "dopants": {"Ce": {"effective_coordination_number": 4.2, "oxygen_bond_angstrom": 2.176, "share_of_its_oxygens_on_Si": 0.33, "share_of_its_oxygens_on_Hf": 0.56}, "Pm": {"effective_coordination_number": 5.73, "oxygen_bond_angstrom": 2.388, "share_of_its_oxygens_on_Si": 0.48, "share_of_its_oxygens_on_Hf": 0.62}}, "Si_O_Si_bridges": 40, "oxygens_on_one_Si": 16, "O_O_bonds": 0}, "structure_from_the_learned_potentials": {"cell_angstrom": [10.5, 10.5, 30.0], "elements": "Si O O Si Si Si Si O O Si Si O Si O O O O O O Si O O Si O O O O Si O Si O Si O O O O O O Si O O O Si O Si O Si Si O Si O Si Si O O Si O O O O O O O Si O Si O O O O O O O O O O Hf O O O O O O Hf Hf O Hf Hf Hf Hf O Hf O O Hf Hf Hf O O O O O O Hf Hf O O O O O O O Hf O O Hf O O O O O Hf O Hf O O O O O O O Hf O Hf O Hf Hf O O O Hf O Hf Hf Pm Ce O O Ce O Pm O O O O O Pm O O Pm O O Pm Pm O", "tags": "111001111100101010001101100110101000101010111000011100101001101101110101111211211211111112111211211121221121112122111221211122121221121121112211111111111111111111111", "positions_angstrom": [[3.661, 3.878, 16.176], [2.708, 5.754, 9.538], [1.939, 0.435, 11.11], [3.596, 3.694, 6.414], [5.059, 10.08, 8.234], [6.614, 7.158, 10.777], [2.194, 5.944, 14.4], [7.817, 1.907, 12.352], [3.663, 2.381, 15.529], [2.664, 1.14, 16.039], [6.963, 6.134, 8.001], [6.933, 4.547, 8.292], [0.934, 1.429, 11.977], [4.485, 0.013, 5.024], [6.011, 8.648, 11.091], [4.47, 0.942, 7.538], [5.221, 4.205, 16.495], [0.477, 1.61, 7.681], [4.698, 9.013, 7.086], [1.615, 8.083, 6.873], [8.819, 2.42, 15.024], [10.399, 6.088, 9.133], [4.222, 6.594, 6.367], [9.607, 3.865, 12.709], [8.387, 3.709, 10.393], [10.227, 4.294, 7.023], [6.672, 10.283, 8.4], [3.498, 10.457, 10.889], [2.736, 3.923, 17.466], [5.058, 1.201, 6.021], [0.493, 0.608, 13.292], [3.952, 9.093, 5.622], [9.889, 10.223, 9.446], [4.401, 7.62, 5.086], [2.312, 8.982, 5.664], [0.42, 6.954, 6.8], [3.352, 4.977, 15.014], [8.428, 6.353, 7.299], [3.003, 4.184, 9.203], [5.656, 6.439, 7.109], [4.419, 1.188, 11.259], [4.059, 3.789, 7.962], [0.696, 4.201, 12.592], [1.6, 2.857, 12.468], [7.323, 3.299, 9.245], [4.502, 2.638, 5.57], [7.608, 0.792, 7.502], [0.862, 3.185, 7.498], [8.03, 2.126, 8.373], [5.293, 9.005, 12.522], [3.703, 9.305, 12.049], [1.254, 6.173, 10.134], [9.959, 5.845, 7.54], [2.048, 3.235, 6.398], [1.211, 7.711, 10.589], [10.395, 0.1, 7.935], [7.083, 7.203, 9.214], [1.39, 3.783, 8.925], [3.802, 5.15, 5.766], [4.04, 9.849, 9.491], [6.004, 2.72, 9.945], [8.996, 0.065, 7.072], [1.925, 7.164, 15.401], [4.894, 2.711, 11.106], [0.916, 9.347, 7.674], [8.9, 2.785, 11.638], [9.981, 8.599, 12.533], [5.83, 10.303, 13.225], [6.688, 1.162, 6.186], [0.92, 5.211, 11.39], [2.917, 7.122, 7.282], [6.908, 9.501, 18.644], [1.478, 6.469, 18.255], [9.333, 2.694, 20.203], [9.128, 10.021, 20.197], [6.795, 0.242, 24.976], [6.323, 5.996, 16.641], [5.903, 0.34, 16.418], [8.724, 6.018, 23.336], [1.543, 3.465, 20.323], [9.197, 8.297, 17.669], [9.989, 3.978, 22.595], [3.772, 0.161, 20.848], [2.052, 10.46, 19.223], [9.962, 0.694, 15.184], [2.805, 6.574, 13.078], [7.495, 9.726, 16.659], [8.335, 8.218, 19.462], [0.279, 2.364, 21.634], [5.322, 5.818, 23.846], [9.254, 7.6, 21.199], [5.618, 2.241, 21.963], [1.962, 8.92, 17.706], [3.635, 9.41, 23.804], [5.606, 9.901, 20.282], [10.383, 5.894, 22.008], [7.661, 7.596, 22.63], [1.261, 0.671, 20.971], [5.309, 3.212, 12.568], [10.136, 4.039, 17.611], [6.707, 4.82, 24.82], [4.257, 2.81, 20.603], [0.427, 7.519, 23.1], [5.555, 9.861, 23.786], [2.822, 7.495, 19.575], [6.635, 8.248, 20.882], [7.468, 2.685, 22.886], [3.606, 7.716, 21.437], [6.269, 6.051, 22.061], [1.33, 8.667, 20.223], [2.046, 2.481, 22.721], [10.112, 5.3, 20.006], [2.799, 0.553, 22.549], [6.12, 7.889, 23.956], [8.18, 10.064, 14.744], [9.124, 1.13, 18.934], [3.015, 10.319, 15.139], [6.44, 0.274, 22.169], [4.68, 4.105, 22.823], [7.031, 5.574, 14.697], [3.568, 6.55, 24.348], [3.033, 4.088, 21.631], [9.027, 0.471, 17.007], [0.474, 7.842, 16.799], [8.603, 9.276, 23.247], [9.947, 0.81, 22.691], [1.137, 1.588, 15.866], [8.959, 2.405, 24.926], [6.256, 1.256, 20.034], [1.895, 5.644, 22.314], [4.515, 1.296, 23.372], [1.186, 4.545, 18.684], [7.861, 5.012, 17.2], [8.237, 0.934, 23.807], [5.077, 6.642, 18.134], [10.319, 9.38, 21.914], [8.361, 4.061, 24.021], [3.217, 0.828, 17.585], [3.626, 5.51, 20.093], [6.45, 4.201, 19.815], [2.518, 7.677, 23.104], [1.513, 9.608, 22.852], [8.454, 4.314, 19.077], [5.701, 6.009, 20.1], [8.189, 7.751, 13.986], [9.628, 8.407, 10.511], [8.003, 7.121, 11.633], [5.506, 7.752, 13.501], [9.218, 4.452, 15.516], [5.641, 5.935, 11.022], [5.064, 5.474, 13.123], [7.774, 2.545, 18.189], [9.733, 6.537, 15.523], [0.227, 9.254, 15.372], [10.175, 1.905, 11.087], [7.608, 6.34, 19.314], [6.506, 1.622, 14.175], [0.956, 4.91, 14.058], [6.636, 7.947, 16.109], [4.231, 9.055, 16.692], [4.117, 9.013, 19.045], [3.609, 3.544, 10.54], [5.406, 2.501, 18.415], [1.633, 8.896, 13.453], [0.545, 1.008, 18.565]]}, "structure_after_r2SCAN": {"cell_angstrom": [10.5, 10.5, 30.0], "elements": "Si O O Si Si Si Si O O Si Si O Si O O O O O O Si O O Si O O O O Si O Si O Si O O O O O O Si O O O Si O Si O Si Si O Si O Si Si O O Si O O O O O O O Si O Si O O O O O O O O O O Hf O O O O O O Hf Hf O Hf Hf Hf Hf O Hf O O Hf Hf Hf O O O O O O Hf Hf O O O O O O O Hf O O Hf O O O O O Hf O Hf O O O O O O O Hf O Hf O Hf Hf O O O Hf O Hf Hf Pm Ce O O Ce O Pm O O O O O Pm O O Pm O O Pm Pm O", "tags": "111001111100101010001101100110101000101010111000011100101001101101110101111211211211111112111211211121221121112122111221211122121221121121112211111111111111111111111", "positions_angstrom": [[3.758, 3.856, 16.174], [2.731, 5.749, 9.502], [1.996, 0.454, 11.025], [3.596, 3.694, 6.414], [5.059, 10.08, 8.234], [6.671, 7.148, 10.814], [2.343, 5.894, 14.324], [7.862, 1.902, 12.282], [3.822, 2.354, 15.518], [2.813, 1.094, 15.987], [6.963, 6.134, 8.001], [6.933, 4.547, 8.292], [1.005, 1.401, 11.942], [4.485, 0.013, 5.024], [5.966, 8.599, 11.059], [4.47, 0.942, 7.538], [5.258, 4.221, 16.666], [0.477, 1.61, 7.681], [4.698, 9.013, 7.086], [1.615, 8.083, 6.873], [8.842, 2.36, 14.942], [10.415, 6.07, 9.123], [4.222, 6.594, 6.367], [9.672, 3.857, 12.682], [8.456, 3.715, 10.362], [10.227, 4.294, 7.023], [6.672, 10.283, 8.4], [3.555, 10.474, 10.913], [2.692, 3.875, 17.348], [5.058, 1.201, 6.021], [0.602, 0.498, 13.215], [3.952, 9.093, 5.622], [9.912, 10.233, 9.456], [4.401, 7.62, 5.086], [2.312, 8.982, 5.664], [0.42, 6.954, 6.8], [3.501, 4.931, 14.966], [8.428, 6.353, 7.299], [3.014, 4.171, 9.212], [5.656, 6.439, 7.109], [4.461, 1.216, 11.294], [4.059, 3.789, 7.962], [0.764, 4.19, 12.557], [1.648, 2.83, 12.448], [7.342, 3.312, 9.254], [4.502, 2.638, 5.57], [7.608, 0.792, 7.502], [0.862, 3.185, 7.498], [8.03, 2.126, 8.373], [5.358, 9.004, 12.522], [3.748, 9.347, 12.109], [1.278, 6.172, 10.095], [9.959, 5.845, 7.54], [2.048, 3.235, 6.398], [1.263, 7.722, 10.526], [10.395, 0.1, 7.935], [7.07, 7.16, 9.238], [1.39, 3.783, 8.925], [3.802, 5.15, 5.766], [4.076, 9.857, 9.511], [6.039, 2.762, 10.001], [8.996, 0.065, 7.072], [1.999, 7.108, 15.311], [4.924, 2.749, 11.162], [0.916, 9.347, 7.674], [8.962, 2.784, 11.605], [10.181, 8.404, 12.694], [5.956, 10.306, 13.154], [6.688, 1.162, 6.186], [0.973, 5.218, 11.366], [2.917, 7.122, 7.282], [7.161, 9.588, 18.61], [1.474, 6.37, 18.241], [9.496, 2.478, 20.049], [9.264, 9.84, 20.176], [6.906, 0.102, 24.885], [6.388, 6.058, 16.865], [5.996, 0.378, 16.336], [8.836, 5.879, 23.244], [1.599, 3.416, 20.248], [9.365, 8.253, 17.632], [10.1, 3.838, 22.503], [3.941, 0.087, 20.811], [2.231, 10.316, 19.187], [10.087, 0.656, 15.132], [3.016, 6.558, 13.051], [7.555, 9.753, 16.564], [8.434, 8.099, 19.356], [0.392, 2.22, 21.558], [5.434, 5.679, 23.754], [9.328, 7.41, 21.081], [5.712, 2.123, 21.886], [2.215, 8.728, 17.623], [3.746, 9.27, 23.712], [5.764, 9.848, 20.211], [10.481, 5.742, 21.913], [7.772, 7.457, 22.538], [1.424, 0.588, 20.881], [5.345, 3.237, 12.64], [10.18, 3.893, 17.476], [6.818, 4.68, 24.728], [4.364, 2.737, 20.478], [0.538, 7.38, 23.008], [5.666, 9.721, 23.694], [3.0, 7.362, 19.356], [6.734, 8.106, 20.773], [7.58, 2.545, 22.795], [3.774, 7.538, 21.302], [6.401, 5.9, 21.956], [1.521, 8.562, 20.123], [2.158, 2.342, 22.629], [10.014, 5.153, 19.89], [2.91, 0.414, 22.457], [6.232, 7.749, 23.864], [8.315, 9.947, 14.672], [9.242, 0.877, 18.862], [3.154, 10.249, 15.104], [6.551, 0.134, 22.077], [4.792, 3.966, 22.731], [7.1, 5.596, 14.75], [3.68, 6.41, 24.256], [3.129, 3.949, 21.545], [9.139, 0.424, 16.895], [0.603, 7.783, 16.747], [8.715, 9.136, 23.156], [10.059, 0.67, 22.6], [1.282, 1.537, 15.768], [9.071, 2.266, 24.834], [6.338, 1.228, 20.015], [2.007, 5.505, 22.222], [4.626, 1.156, 23.281], [1.181, 4.445, 18.595], [7.862, 4.757, 17.106], [8.348, 0.794, 23.715], [4.764, 6.75, 17.968], [10.428, 9.215, 21.858], [8.472, 3.921, 23.929], [3.354, 0.775, 17.533], [3.763, 5.376, 19.978], [6.563, 4.252, 19.648], [2.63, 7.538, 23.012], [1.625, 9.469, 22.76], [8.512, 4.006, 18.916], [5.705, 6.016, 20.082], [8.212, 7.692, 14.032], [9.761, 8.512, 10.714], [8.064, 7.267, 11.674], [5.635, 7.765, 13.509], [9.187, 4.434, 15.437], [5.827, 5.859, 11.166], [5.24, 5.497, 13.243], [7.802, 2.301, 18.154], [9.764, 6.521, 15.478], [0.417, 9.26, 15.4], [10.228, 1.882, 11.078], [7.244, 6.547, 18.713], [6.61, 1.598, 14.086], [1.076, 4.9, 14.002], [6.658, 7.961, 16.142], [4.372, 9.046, 16.698], [4.274, 9.061, 18.982], [3.632, 3.552, 10.554], [5.477, 2.447, 18.397], [1.81, 8.871, 13.583], [0.644, 0.694, 18.463]]}, "notes_on_the_results": {"known_limit": "Where our DFT code holds a lanthanide's 4f shell in the core, it uses pslibrary's PAW files with an added f projector. That projector was set by agreement with VASP, so a repeat in VASP isn't wholly independent. "}, "run_times": ["melt and quench of 2 cells with the learned potential PET-MAD, 64 runs (165 atoms): 2,588 to 6,067 s each on 4 vCPUs (AMD EPYC, Intel Xeon).", "r²SCAN relaxation in our DFT code, 128 runs (165 atoms): 529 to 2,604 s each on 16 vCPUs (AMD EPYC, Intel Xeon).", "HSE06 single point in our DFT code, 4 runs (165 atoms): 817 to 1,322 s each on 16 vCPUs (AMD EPYC, Intel Xeon)."]}